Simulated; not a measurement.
{"formula": "Hf9InAl2", "space_group": "P4/mmm", "property": "plasma frequency and Fermi velocity", "method": {"name": "r²SCAN", "program": "The DFT code and BoltzTraP2 26.3.1", "known_error": "In our tests on 28 metals, its plasma frequencies missed the measured ones by 13% in the median and were mostly too high, most of all in the magnets Fe and FeSn, at 1.7 and 2.6 times the measured."}, "notes": ["BoltzTraP2 interpolated the bands from 1397 irreducible k-points. The sums over the Fermi surface are at 300 K, without spin–orbit coupling. The plasma frequency is Drude's, unscreened. All electrons are taken to have one mean free path λ, which isn't calculated. Correlations that make electrons heavier are left out."], "values": {"plasma_frequency_eV": 3.2, "rms_fermi_velocity_1e5_m_per_s": 3.21, "resistivity_times_mean_free_path_1e-16_ohm_m2": 16.1, "lowest_plasma_frequency_eV": 3.16, "highest_plasma_frequency_eV": 3.22, "resistivity_times_mean_free_path_along_best_axis_1e-16_ohm_m2": 15.8, "resistivity_times_mean_free_path_along_worst_axis_1e-16_ohm_m2": 16.8}, "structure": {"cell": {"a": 4.352, "c": 13.059}, "sites": [["Hf", "1a", 0, 0, 0], ["Hf", "2e", 0, 0.5, 0.5], ["Hf", "2g", 0, 0, 0.3357], ["Hf", "4i", 0, 0.5, 0.1723], ["In", "1c", 0.5, 0.5, 0], ["Al", "2h", 0.5, 0.5, 0.3352]], "relaxed_in": "r²SCAN", "starting_structure": "a calculated one from the Alexandria database"}, "ground_state": {"method": "r²SCAN", "program": "dft", "energy_above_hull_meV_per_atom": 11, "magnetic_order": "none"}, "notes_on_the_results": {"notes": ["The plasma frequency is 3.22 eV in the ab plane and 3.16 along c, with a root mean square of 3.20. On their own k-mesh, these sums have 0.78 states per eV and atom at the Fermi level.", "The resistivity times λ is 15.8 × 10⁻¹⁶ Ω m² in the ab plane and 16.8 along c, with a harmonic mean of 16.1."]}, "run_times": {"this_property": ["r²SCAN single point with band energies (12 atoms, 243 k-points, bands at 44 k-points): 22 s on 4 vCPUs (Intel Xeon).", "r²SCAN single point with band energies, 8 runs (12 atoms, 243 k-points): from 13 s (bands at 98 k-points) to 80 s (bands at 1,397 k-points) on 16 vCPUs, summing to 5.0 min.", "BoltzTraP2, band interpolation and Boltzmann transport, 5 runs (12 atoms, 10 bands): from 3 s (44 irreducible k-points) to 17 s (1,397 irreducible k-points) on 4 vCPUs (AMD EPYC), summing to 33 s.", "Together these used 84 vCPU-minutes."]}}